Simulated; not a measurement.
{"formula": "Mn5O8", "space_group": "C2/m", "property": "altermagnetism and spin splitting", "method": {"name": "r²SCAN+U (U = 1.7 eV on Mn)", "program": "dft", "known_error": "Its classing of a given order agreed with a second analysis for all 137 antiferromagnets in our tests, so it is as sure as the calculated order and structure."}, "notes": ["These values belong to the calculated collinear order, which may well not be the real one, and another order would have others.", "The remaining notes are on the crystal's structure and ground state.", "In our tests on oxides, the gap in r²SCAN with a U missed measured ones by 0.5 eV on average, and was about as often too wide as too narrow.", "r²SCAN+U can choose the wrong magnetic order, or give one to a crystal that really has none."], "values": {"is_altermagnet": false, "largest_spin_moment_within_a_sphere_μB": 4.1}, "measured": ["Measured: ordered moment 2.4 μB (for Mn, 9 K, neutron powder diffraction).", "Measured: ordered moment 3.8 μB (for Mn, give or take 0.2, the largest of three sites, at 9 K, by neutron diffraction, on a powder).", "Measured: ordered moment 3.8 μB (for Mn, 9 K, neutron powder diffraction)."], "structure": {"cell": {"a": 10.357, "b": 5.731, "c": 4.876, "beta": 109.27}, "sites": [["Mn", "2a", 0, 0, 0], ["Mn", "4h", 0, 0.2595, 0.5], ["Mn", "4i", 0.2809, 0, 0.8439], ["O", "4i", 0.1026, 0, 0.4072], ["O", "4i", 0.3944, 0, 0.5644], ["O", "8j", 0.1097, 0.2252, 0.8941]], "relaxed_in": "r²SCAN+U (U = 1.7 eV on Mn)", "starting_structure": "a measured one from the Crystallography Open Database"}, "ground_state": {"method": "r²SCAN+U", "program": "dft", "energy_above_hull_meV_per_atom": 0, "magnetic_order": "antiferromagnetic", "kind_of_order_is_decided_in_this_method": false}, "notes_on_the_results": {"notes": ["In the calculated order, spins are parallel out to 3.24 Å, and opposed in all of the Mn3–Mn3 pairs at 3.40 Å and in all of the Mn2–Mn3 pairs at 3.52 Å. An element's sites are numbered as they come in the structure. The real crystal's pattern can be another.", "It isn't an altermagnet, since a translation takes one spin's atoms to the other's, which makes the two spins' bands the same at every k-point. None of the orders that were searched is one."]}}